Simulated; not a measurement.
{"formula": "CrC6O6", "space_group": "Pnma", "property": "relaxed structure and ground state", "method": {"name": "vdW-DF2", "program": "VASP 6.6.1", "in_general": "The crystal is relaxed with density functional theory in VASP, a plane-wave PAW code, using vdW-DF2, a nonlocal van der Waals functional, with spin. DFT starts from a learned potential's guess (PET-MAD or PET-OMat) where that lies near the starting structure, and from the starting structure too where the guess goes far. A few collinear magnetic orders are tried wherever a moment survives, and the relaxation keeps the starting symmetry unless such an order lowers it. All this is at 0 K, for perfectly ordered crystals, without zero-point energy, spin–orbit coupling or a Hubbard U. VASP gives the energies, forces and stresses, and our own optimiser moves the atoms and the cell, with the stress corrected for the finite cutoff."}, "values": {"volume_Å3_per_atom": 15.52, "density_g_per_cm3": 1.81, "formation_energy_eV_per_atom": -0.922, "band_gap_eV": 3.15, "least_direct_gap_eV": 3.15, "magnetic_order": "none"}, "structure": {"cell": {"a": 11.65, "b": 11.042, "c": 6.274}, "sites": [["Cr", "4c", 0.1268, 0.25, 0.0635], ["C", "4c", 0.0352, 0.25, 0.803], ["C", "4c", 0.2195, 0.25, 0.3213], ["C", "8d", 0.0273, 0.1256, 0.1843], ["C", "8d", 0.2249, 0.1241, 0.9422], ["O", "4c", 0.2749, 0.25, 0.4741], ["O", "4c", 0.4821, 0.25, 0.8522], ["O", "8d", 0.0325, 0.5525, 0.7456], ["O", "8d", 0.2182, 0.5491, 0.3707]], "relaxed_in": "vdW-DF2", "starting_structure": "a calculated one from the Materials Project", "before_relaxation": {"space_group": "Pnma", "cell": {"a": 11.506, "b": 10.864, "c": 6.204}, "sites": [["Cr", "4c", 0.1278, 0.25, 0.0609], ["C", "4c", 0.0393, 0.25, 0.804], ["C", "4c", 0.2177, 0.25, 0.3158], ["C", "8d", 0.0295, 0.1273, 0.1773], ["C", "8d", 0.224, 0.1256, 0.9426], ["O", "4c", 0.2726, 0.25, 0.4712], ["O", "4c", 0.4864, 0.25, 0.8535], ["O", "8d", 0.0311, 0.5528, 0.7538], ["O", "8d", 0.2192, 0.5491, 0.3697]]}}, "notes_on_the_results": {"notes": ["Relaxed CrC₆O₆: space group Pnma, 52 atoms in the primitive cell, 15.52 Å³ per atom, 1.81 g/cm³", "Neighbours: Cr has 6 C at 1.95 Å [CrC₆ octahedron]. C1, C2, C3 and C4 have 1 O at 1.15 to 1.16 Å and 1 Cr at 1.95 Å (O–C–Cr 179 to 180°). O1, O2, O3 and O4 have 1 C at 1.15 to 1.16 Å.", "The strongest bonds, judged by their lengths, form separate CrC₆O₆ groups, and the shortest contact between those is C–O at 3.17 Å.", "DFT ends in this structure both from the starting structure and from a learned potential's guess.", "Formation energy: −0.922 eV per atom, from antiferromagnetic bcc Cr (space group Im-3m), graphite (space group P6_3/mmc) and O₂ molecules.", "Magnetism: no moments survive from a start with parallel spins.", "Band gap (vdW-DF2): 3.15 eV, direct, at the zone-boundary point k = (0, 0.5, 0). The conduction bands are as low at Γ, to within 0.01 eV. Here k is in the reciprocal axes of the conventional cell."]}, "run_times": {"this_calculation": ["The learned potential PET-OMat, first guess at the structure, which DFT may not use (52 atoms): 15 s on 4 vCPUs (AMD EPYC).", "VASP, vdW-DF2 single point, 2 runs (52 atoms, spin-polarised, light settings): 6.9 min (8 k-points) and 7.4 min (12 k-points) on 32 vCPUs (AMD EPYC).", "The learned potential PET-OMat, finite-difference Hessian to precondition DFT's relaxation, 4 runs (52 atoms): 13 to 18 s each on 4 vCPUs, summing to 62 s.", "VASP, vdW-DF2 relaxation, 4 runs (52 atoms): from 13 min (4 k-points, 6 steps) to 63 min (8 k-points, 16 steps) on 32 vCPUs (AMD EPYC), summing to 1.8 h.", "VASP, vdW-DF2 single point with band energies (52 atoms, 12 k-points, bands at 63 k-points): 31 min on 32 vCPUs (AMD EPYC).", "Together these used 82 vCPU-hours."]}}